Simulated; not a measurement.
{"material": "amorphous SiO₂/largely crystalline HfO₂ with an oxide layer of 75% Ge and 25% Ca", "family": "dipole layers between amorphous silica and largely crystalline hafnia", "design": {"dopant": "Ge", "codopant": "Ca", "share": 25}, "added_cations_1e14_per_cm2": {"Ca": 1.81, "Ge": 5.44}, "method": "Learned potentials made this structure. NEP89 quenched the two films, and PET-MAD relaxed them, and then, with every mass set to 25 u, melted the middle of the stack at 5000 K, held it at 3200 K for 4.5 ps, cooled it to 1400 K in 9 ps and then to 100 K, and relaxed it. r²SCAN at 500 eV (PAW, Γ point, dipole correction) then relaxed it for up to 12 steps, towards 0.12 eV/Å. Atoms tagged 0 stayed where the potentials put them, and those tagged 2 moved as one body. The undoped stacks' and crystalline oxides' values were calculated beforehand in the DFT code, with the same PAW files. A threshold shift is the vacuum step of a blank, which is the same stack with a layer of HfO₂, less this stack's.", "check_against_measurements": "This method missed its check: for six elements, differences between mean shifts were 0.32 V off, where 0.25 was allowed and predicting no change gives 0.44. That supports a large change's direction, and not its size. The other quantities are unchecked. No measured shift was compared for Ca. No measured shift was compared for Ge.", "limits": "There is no silicon channel, gate metal or fixed charge, and the layer was put at the interface by hand. The potentials have no explicit long-range electrostatics. PET-MAD's energies favour large dipoles more than r²SCAN's do, so it probably exaggerates differences between layers. The slab's free faces can set its gap. The melt's height is fixed by an assumed volume for each oxide, which the added thickness mostly repeats.", "note": "This is one small glass. Its step scatters from glass to glass by 0.6 to 1.2 V, depending on the layer, so only the mean of many is a prediction. A state's shares are as the DFT code divides it among the atoms, and another division would give other shares.", "zero_of_the_shifts": "The blank only adds HfO₂ to HfO₂, which should shift nothing, yet its vacuum step lies 0.26 ± 0.05 V from that of the stack with no layer, for an unknown cause. So the zero of these shifts is unsure by about that much, and those from the blank were mostly more negative than the measured ones. This layer's mean shift is negative from the blank and positive from the stack with no layer, so the calculation doesn't show which way it moves a threshold.", "threshold_shift_of_all_cells_V": {"mean": -0.26, "standard_error": 0.087, "cells": 128, "mean_from_the_stack_with_no_layer": 0.005}, "r2SCAN": {"vacuum_step_hafnia_less_silica_eV": -1.849, "slab_gap_eV": 3.573, "highest_filled_state_shares": {"O": 0.94, "Si": 0.04, "Hf": 0.0, "Ca": 0.02, "Ge": 0.0}, "lowest_empty_state_shares": {"O": 0.5, "Si": 0.0, "Hf": 0.41, "Ca": 0.01, "Ge": 0.08}, "threshold_shift_V": 0.62, "largest_force_left_eV_per_angstrom": 0.114, "dopants": {"Ca": {"effective_coordination_number": 4.86, "oxygen_bond_angstrom": 2.334, "share_of_its_oxygens_on_Si": 0.1, "share_of_its_oxygens_on_Hf": 0.8}, "Ge": {"effective_coordination_number": 3.98, "oxygen_bond_angstrom": 1.755, "share_of_its_oxygens_on_Si": 0.24, "share_of_its_oxygens_on_Hf": 0.62}}, "Si_O_Si_bridges": 45, "oxygens_on_one_Si": 6, "O_O_bonds": 0}, "structure_from_the_learned_potentials": {"cell_angstrom": [10.5, 10.5, 29.0], "elements": "O Si O O Si Si O O O O O Si O Si O Si O O Si O O O O Si Si O Si O Si O Si O O O Si Si O O Si O O O Si O Si O Si Si Si O O O Si Si O O O Si O O O O O O O Si O O O O O O O O O Hf Hf O O O O O O O O Hf O O O O O O O Hf O O O O O O Hf Hf O O O O Hf O Hf Hf O O O Hf Hf O O O O Hf O O O Hf O Hf O O O Hf Hf Hf O Hf O Hf O Hf Hf Hf Hf O O Hf Ca O O O O O Ge Ge Ge O O O O Ge O O O Ge Ge O O Ca", "tags": "1000001100100110001011011011110010101011100100010011000011100010000010102122111222221221122212122111122111111221111212211121222222222211112211111111111111111111111111", "positions_angstrom": [[8.962, 9.535, 9.621], [5.124, 1.172, 6.178], [5.323, 3.706, 8.516], [8.865, 1.651, 5.881], [7.66, 2.62, 6.4], [10.136, 1.412, 6.851], [7.659, 0.73, 12.203], [3.55, 0.166, 10.555], [8.237, 4.099, 6.147], [4.528, 6.225, 8.522], [10.064, 10.245, 11.878], [8.641, 9.618, 8.008], [7.549, 8.554, 5.156], [4.423, 10.443, 11.89], [3.408, 10.069, 13.126], [0.167, 6.698, 8.542], [8.772, 8.165, 7.306], [3.753, 8.69, 8.983], [2.734, 9.899, 9.366], [9.89, 0.076, 7.729], [8.798, 3.155, 10.117], [2.44, 2.979, 12.008], [0.75, 8.021, 7.746], [9.272, 6.71, 11.472], [10.352, 10.181, 10.288], [2.434, 0.303, 8.041], [6.276, 7.871, 11.308], [7.855, 7.537, 11.618], [2.115, 4.055, 10.914], [3.307, 4.26, 9.848], [5.025, 7.752, 8.566], [9.002, 6.321, 5.337], [6.211, 1.661, 10.169], [10.246, 2.674, 7.879], [9.205, 0.848, 12.694], [6.013, 2.256, 8.713], [9.42, 0.342, 14.212], [3.163, 4.462, 7.118], [10.228, 2.706, 9.491], [10.321, 7.169, 12.644], [5.122, 1.327, 12.413], [3.552, 1.296, 5.797], [1.809, 5.321, 6.816], [2.854, 9.236, 15.874], [9.44, 5.14, 6.366], [1.423, 5.681, 8.369], [2.34, 0.419, 6.432], [8.634, 3.568, 11.674], [8.935, 7.883, 5.697], [7.305, 10.165, 7.283], [1.281, 9.446, 9.983], [9.535, 2.47, 12.53], [4.047, 4.688, 8.51], [1.264, 8.144, 6.196], [5.156, 1.198, 7.816], [0.493, 4.634, 6.096], [6.183, 7.864, 9.687], [6.524, 1.787, 11.745], [0.108, 1.229, 9.955], [9.471, 5.82, 7.843], [0.996, 1.225, 6.026], [10.416, 8.448, 5.293], [8.97, 5.134, 11.821], [2.024, 6.709, 5.95], [6.22, 2.295, 5.688], [6.49, 9.203, 6.235], [7.465, 2.416, 8.004], [5.609, 8.139, 7.09], [10.056, 6.935, 10.041], [2.268, 9.375, 5.909], [0.771, 3.742, 10.067], [5.518, 10.246, 5.5], [4.457, 5.048, 23.794], [0.456, 4.962, 20.177], [6.941, 10.297, 22.026], [8.416, 3.297, 23.413], [9.957, 3.322, 19.678], [0.431, 8.452, 17.62], [1.866, 5.555, 11.52], [1.692, 3.294, 22.028], [4.459, 8.546, 23.791], [6.938, 3.298, 22.031], [9.664, 3.306, 21.826], [4.46, 1.547, 23.791], [5.736, 5.122, 20.209], [5.826, 5.048, 22.321], [4.417, 10.299, 21.834], [7.069, 3.28, 12.083], [5.327, 6.728, 12.012], [1.692, 6.794, 22.03], [2.017, 1.542, 23.841], [9.711, 1.549, 23.78], [0.195, 2.472, 15.44], [0.578, 5.044, 22.313], [2.758, 4.058, 16.334], [7.271, 8.548, 23.842], [2.016, 5.042, 23.843], [3.16, 2.873, 19.116], [1.653, 0.775, 17.361], [5.734, 3.135, 17.538], [0.566, 4.346, 16.043], [0.581, 8.543, 22.31], [4.413, 6.799, 21.835], [0.745, 3.265, 18.086], [0.573, 1.654, 20.071], [4.867, 2.66, 15.194], [2.545, 4.61, 18.304], [4.912, 7.871, 14.574], [4.875, 10.247, 19.596], [0.582, 1.543, 22.31], [7.272, 1.546, 23.841], [4.019, 8.485, 18.414], [5.756, 0.114, 17.845], [4.599, 6.764, 19.507], [5.989, 1.454, 16.267], [2.017, 8.545, 23.841], [2.945, 0.157, 19.332], [6.94, 6.797, 22.031], [1.694, 10.295, 22.024], [8.012, 6.17, 17.011], [5.851, 8.477, 20.242], [8.485, 9.129, 19.096], [9.71, 5.05, 23.787], [6.131, 3.295, 19.453], [9.712, 8.546, 23.782], [8.417, 6.795, 23.414], [4.412, 3.302, 21.836], [9.664, 6.798, 21.825], [7.27, 5.047, 23.844], [3.162, 3.293, 23.42], [8.418, 10.296, 23.411], [5.829, 1.546, 22.319], [9.667, 10.298, 21.825], [3.164, 10.293, 23.417], [0.774, 8.469, 20.195], [4.84, 4.495, 16.076], [2.661, 7.31, 13.348], [0.624, 6.818, 19.265], [3.164, 6.793, 23.42], [5.83, 8.548, 22.319], [2.235, 9.426, 17.713], [5.758, 1.49, 20.187], [8.062, 3.386, 19.193], [7.831, 7.526, 19.956], [5.845, 8.476, 16.726], [4.265, 5.088, 14.177], [5.382, 10.304, 15.246], [7.779, 1.955, 15.74], [8.304, 8.115, 16.513], [4.352, 5.478, 17.873], [4.017, 9.413, 14.606], [9.306, 9.163, 17.539], [1.91, 1.668, 18.851], [1.061, 5.091, 14.265], [6.614, 6.933, 18.481], [2.66, 6.264, 19.562], [1.09, 5.812, 17.485], [1.284, 6.26, 12.984], [5.596, 9.299, 11.766], [9.2, 4.841, 16.316], [9.089, 6.424, 18.878], [4.3, 6.641, 13.431], [9.403, 1.342, 15.63], [9.426, 0.313, 17.067], [6.387, 5.787, 16.018], [2.917, 2.983, 14.018]]}, "structure_after_r2SCAN": {"cell_angstrom": [10.5, 10.5, 29.0], "elements": "O Si O O Si Si O O O O O Si O Si O Si O O Si O O O O Si Si O Si O Si O Si O O O Si Si O O Si O O O Si O Si O Si Si Si O O O Si Si O O O Si O O O O O O O Si O O O O O O O O O Hf Hf O O O O O O O O Hf O O O O O O O Hf O O O O O O Hf Hf O O O O Hf O Hf Hf O O O Hf Hf O O O O Hf O O O Hf O Hf O O O Hf Hf Hf O Hf O Hf O Hf Hf Hf Hf O O Hf Ca O O O O O Ge Ge Ge O O O O Ge O O O Ge Ge O O Ca", "tags": "1000001100100110001011011011110010101011100100010011000011100010000010102122111222221221122212122111122111111221111212211121222222222211112211111111111111111111111111", "positions_angstrom": [[8.949, 9.546, 9.628], [5.124, 1.172, 6.178], [5.323, 3.706, 8.516], [8.865, 1.651, 5.881], [7.66, 2.62, 6.4], [10.136, 1.412, 6.851], [7.69, 0.849, 12.321], [3.535, 0.198, 10.564], [8.237, 4.099, 6.147], [4.528, 6.225, 8.522], [10.042, 10.311, 11.91], [8.641, 9.618, 8.008], [7.549, 8.554, 5.156], [4.422, 10.554, 11.902], [3.427, 10.233, 13.171], [0.167, 6.698, 8.542], [8.772, 8.165, 7.306], [3.753, 8.69, 8.983], [2.734, 9.906, 9.374], [9.89, 0.076, 7.729], [8.827, 3.323, 10.076], [2.498, 3.113, 12.087], [0.75, 8.021, 7.746], [9.287, 6.81, 11.474], [10.323, 10.213, 10.311], [2.434, 0.303, 8.041], [6.313, 8.005, 11.323], [7.899, 7.682, 11.612], [2.142, 4.109, 10.929], [3.339, 4.29, 9.871], [5.025, 7.752, 8.566], [9.002, 6.321, 5.337], [6.284, 1.654, 10.161], [10.246, 2.674, 7.879], [9.268, 0.988, 12.715], [6.013, 2.256, 8.713], [9.648, 0.644, 14.255], [3.163, 4.462, 7.118], [10.228, 2.752, 9.487], [10.36, 7.275, 12.624], [5.132, 1.449, 12.38], [3.552, 1.296, 5.797], [1.809, 5.321, 6.816], [3.034, 9.731, 16.137], [9.44, 5.14, 6.366], [1.423, 5.681, 8.369], [2.34, 0.419, 6.432], [8.635, 3.692, 11.64], [8.935, 7.883, 5.697], [7.305, 10.165, 7.283], [1.265, 9.496, 9.998], [9.561, 2.607, 12.476], [4.047, 4.688, 8.51], [1.264, 8.144, 6.196], [5.156, 1.198, 7.816], [0.493, 4.634, 6.096], [6.165, 7.891, 9.709], [6.558, 1.857, 11.741], [-0.001, 1.264, 9.975], [9.471, 5.82, 7.843], [0.996, 1.225, 6.026], [10.416, 8.448, 5.293], [8.959, 5.251, 11.852], [2.024, 6.709, 5.95], [6.22, 2.295, 5.688], [6.49, 9.203, 6.235], [7.465, 2.416, 8.004], [5.609, 8.139, 7.09], [10.057, 6.972, 10.031], [2.268, 9.375, 5.909], [0.847, 3.702, 10.062], [5.518, 10.246, 5.5], [4.868, 5.745, 23.796], [0.804, 5.569, 20.151], [7.352, 10.994, 22.029], [8.827, 3.994, 23.416], [10.105, 3.989, 19.69], [0.513, 8.91, 17.507], [1.821, 5.627, 11.458], [2.102, 3.991, 22.03], [4.87, 9.243, 23.793], [7.349, 3.995, 22.033], [10.074, 4.003, 21.828], [4.87, 2.244, 23.793], [6.361, 5.962, 20.266], [6.237, 5.745, 22.323], [4.827, 10.996, 21.836], [7.074, 3.372, 12.024], [5.421, 6.909, 12.15], [2.102, 7.491, 22.032], [2.428, 2.239, 23.843], [10.122, 2.246, 23.782], [0.299, 2.91, 15.544], [0.989, 5.741, 22.315], [2.899, 4.657, 16.517], [7.682, 9.245, 23.844], [2.427, 5.739, 23.845], [3.272, 3.399, 19.198], [1.56, 1.152, 17.654], [6.026, 3.496, 17.495], [0.688, 4.807, 16.108], [0.992, 9.24, 22.313], [4.824, 7.496, 21.838], [0.825, 3.867, 18.103], [0.783, 2.343, 20.166], [4.856, 3.017, 15.312], [2.617, 5.15, 18.476], [4.86, 8.205, 14.695], [5.226, 10.878, 19.599], [0.992, 2.24, 22.312], [7.683, 2.243, 23.843], [4.28, 9.044, 18.56], [6.059, 0.595, 17.822], [4.789, 7.336, 19.553], [6.17, 1.851, 16.19], [2.428, 9.242, 23.844], [3.288, 0.774, 19.368], [7.351, 7.494, 22.034], [2.105, 10.992, 22.027], [8.124, 6.65, 16.931], [6.186, 9.109, 20.259], [8.837, 9.361, 19.15], [10.121, 5.746, 23.789], [6.227, 4.022, 19.377], [10.122, 9.242, 23.784], [8.828, 7.492, 23.417], [4.822, 3.999, 21.838], [10.075, 7.495, 21.828], [7.68, 5.744, 23.846], [3.573, 3.99, 23.422], [8.828, 10.992, 23.414], [6.239, 2.243, 22.322], [10.078, 10.995, 21.828], [3.574, 10.99, 23.419], [1.397, 9.133, 19.882], [4.939, 4.828, 16.216], [2.714, 7.511, 13.219], [0.692, 7.42, 19.164], [3.574, 7.49, 23.422], [6.24, 9.244, 22.321], [2.34, 9.863, 18.049], [6.038, 2.189, 20.159], [8.19, 4.014, 19.222], [7.87, 7.816, 19.887], [5.937, 8.992, 16.727], [4.356, 5.413, 14.311], [5.462, 10.711, 15.213], [7.888, 2.412, 15.462], [8.375, 8.6, 16.479], [4.692, 5.577, 18.325], [4.032, 9.796, 14.731], [9.413, 9.634, 17.494], [2.097, 2.141, 18.977], [1.295, 5.308, 14.262], [6.672, 7.534, 18.343], [2.847, 6.925, 19.476], [1.198, 6.366, 17.527], [1.366, 6.424, 12.912], [5.622, 9.438, 11.753], [9.369, 5.464, 16.083], [9.184, 6.7, 18.841], [4.354, 6.949, 13.535], [9.504, 1.769, 15.579], [9.297, 0.802, 17.066], [6.46, 6.141, 16.093], [2.951, 3.432, 14.081]]}, "run_times": ["melt and quench of 2 cells with the learned potential PET-MAD, 64 runs (166 atoms): 2,285 to 4,811 s each on 4 vCPUs (AMD EPYC, Intel Xeon).", "r²SCAN relaxation, 128 runs (166 atoms): 95 to 694 s each on 16 vCPUs (AMD EPYC, Intel Xeon).", "HSE06 single point, 4 runs (166 atoms): 393 to 558 s each on 16 vCPUs (AMD EPYC)."]}